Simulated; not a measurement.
{"formula": "Ca2GeO4", "space_group": "Pnma", "property": "barrier to an ion's migration", "of": {"ion": "Ca", "charge": 2, "mechanism": "vacancy", "path": "the easiest"}, "method": {"name": "HSE06 in a supercell, on paths from nudged elastic bands in the learned potential PET-MAD", "program": "The DFT code, with UPET 0.3.1 and ASE 3.30 for the paths", "known_error": "In our tests on 21 barriers of charged defects in insulators, nearly all of them vacancies, HSE06 missed the measured one by 0.16 eV on average and was too low in 17, where r²SCAN missed by 0.13 eV."}, "notes": ["The barrier is the least energy, above the lowest form of one isolated vacancy, at which the hops that were found join into an endless path. The energy to make the vacancy, its binding to other defects, and zero-point motion are left out.", "The supercell has 56 atoms and repeats every 8.6 Å, with the crystal's lattice held. The vacancy is made by removing Ca²⁺, against a uniform background charge, so no polaron goes with it. The lattice is r²SCAN's, and HSE06's own could give another barrier. The potential has no notion of charge, so its own energies may be those of another charge.", "The potential's own figures and the size corrections come from structures that the learned potential PET-MAD relaxed and DFT didn't. The potential was trained on r²SCAN, and has no notion of charge.", "Each energy has its own size correction, for the strain between the defect and its periodic copies, which the potential finds in a cell of 224 atoms. By a sum over point charges, the charge's interaction with its copies makes the barrier too high by about 1.1 eV divided by the static permittivity, which wasn't calculated.", "HSE06 samples the supercell's whole zone with one special k-point.", "An element's sites are numbered in the order in which the structure lists them.", "The search follows a limited number of forms and hops, and can miss a lower path.", "Fixed settings of the search for hops, unless a run says otherwise: BFGS relaxes the defect's forms to 0.015 eV/Å or for 150 steps, whichever comes first. Each hop is first relaxed halfway along, in up to 5 of the roomiest ways past the atoms in between. Only hops that may bear on a barrier, and a few more, get a band, by one of those ways. Another way gets one only if its middle lies below that band's top, so a lower way can be missed. A band starts with 5 to 9 images between its ends, and has springs of 1 eV/Å² and the improved tangent. FIRE moves it to 0.3 eV/Å or for 25 steps, and then, with its top image climbing and looser limits for the others, to 0.04 eV/Å or for 80 steps. A band that passes a resting place is split there. A top image that hasn't settled is then moved on its own, by BFGS. A hop is given up if its ends relax to other places, if over 0.12 eV/Å is left on its top image, or if an atom jumps over 2.2 Å between images. In a larger cell BFGS relaxes each form and saddle to 0.01 eV/Å or for 110 steps, with a saddle kept from moving along its unstable mode, or along its band if none is found. It counts as lost there if its fastest atom's distance to one of its 4 nearest neighbours changes by over 0.3 Å. Any band still running 120 minutes into the search is stopped, and so is any relaxation at 180 minutes.", "Fixed settings of the denser bands in PET-MAD: up to 12 hops that still have no saddle, and may decide the easiest path or the barrier that was asked for, get such bands from two starts, and keep the lower. Those have 7 to 35 images between their ends, whatever number the run has set, and springs of 5 eV/Å². FIRE moves them whole for up to 250 steps, and only then do their top images climb, by BFGS. They are given up 220 minutes into the search, and in this potential the search's other two limits on time are 180 minutes longer than usual.", "Fixed settings of DFT's correction of a hop: it takes up to 10 quasi-Newton steps, which start from the potential's force constants and move no atom over 0.2 Å. They end once the next is predicted to change the energy by under 0.02 eV, or 0.06 after the last that is allowed, and that change is added. A saddle whose first forces reach 0.15 eV/Å (rms) is also tested by a step off it, if any step is left. HSE06 takes its own such steps after the semilocal functional's, from that one's geometry and force constants wherever it has settled the cell.", "The remaining notes are on the crystal's structure and ground state.", "The gap in r²SCAN is typically 20 to 30% too narrow, by our tests."], "caution": "Some of these results are doubtful; see the notes after them.", "structure": {"cell": {"a": 11.388, "b": 6.778, "c": 5.238}, "sites": [["Ca", "4a", 0, 0, 0], ["Ca", "4c", 0.2204, 0.25, 0.4922], ["Ge", "4c", 0.4039, 0.25, 0.9303], ["O", "4c", 0.0461, 0.25, 0.7124], ["O", "4c", 0.4072, 0.25, 0.2634], ["O", "8d", 0.1637, 0.5438, 0.2837]], "relaxed_in": "r²SCAN", "starting_structure": "a measured one from the Crystallography Open Database"}, "values": {"barrier_eV": 1.03, "path_crosses_the_crystal": "along b", "hops_calculated_in_DFT": [{"between": "Ca1 and Ca1", "length_Å": 3.39, "direction": "along b", "saddle_above_the_lowest_form_eV": 1.03}], "neighbours_of_the_moving_ion": {"at_the_limiting_saddle": "3 O at 2.16 to 2.29 Å, 1 more O at 2.74 Å and 3 Ge at 3.18 to 3.41 Å", "nearest_other_atom_there": "Ca at 3.18 Å", "nearest_O_there_had_they_not_moved": "1.87 to 2.32 Å", "nearest_O_when_it_is_on_its_lattice_site": "6 at 2.33 to 2.40 Å"}, "size_correction_in_the_barrier_eV": -0.07, "by_the_learned_potential_alone": {"barrier_eV": 1.02, "energies_along_the_limiting_hop_without_size_correction_eV": [0.0, 0.29, 0.84, 1.09, 0.99, 1.09, 0.8, 0.26, 0.01], "limiting_hop_bows_by_Å": 0.8}}, "ground_state": {"method": "r²SCAN", "program": "dft", "energy_above_hull_meV_per_atom": 0, "magnetic_order": "none"}, "notes_on_the_results": {"notes": ["As the potential relaxes it, without DFT, the vacancy is lowest at Ca1. It is 1.18 eV higher at Ca2.", "In the potential, and before any correction for the cell's size, the limiting hop has a resting place on the way, 0.10 eV below the saddle.", "For comparison, r²SCAN by the DFT code puts the limiting saddle 1.04 eV above the same form of the vacancy, with the same correction for the cell's size, where HSE06 has 1.03.", "On the vacancy and the saddle as r²SCAN had relaxed them, HSE06 found forces of 0.12 and 0.12 eV/Å (rms), for which the change from relaxing, under 0.02 eV, was only estimated.", "Of 7 candidate hops, the potential has a finished band for 4. With no correction for the cell's size, it has the limiting hop's top at 1.09 eV. The lowest hops that this calculation left to the potential are one from Ca1 to Ca2, of 3.61 Å along ⟨110⟩, with its top at 1.66 eV; one from Ca1 to Ca2, of 4.03 Å, at 1.87 eV; one from Ca1 to Ca2, of 3.98 Å, at 1.98 eV. Those with no finished band include one from Ca2 to Ca2, of 4.34 Å, whose roughly relaxed middle lies at 2.94 eV.", "HSE06's barrier was sought only for the easiest path. In the semilocal functional, the easiest path takes 1.04 eV, and joining hops into one network in all three directions takes 1.73 eV, by a calculation that rests partly on structures which only the potential relaxed.", "In the supercell the potential has 1.09 eV for the saddle that limits its own easiest path, and on the same structures, with no atom moved, a second potential, PET-OMat, has 1.02 eV.", "The remaining notes are on the crystal's structure and ground state.", "Learned potentials relaxed some other structures of this formula and put them higher, and DFT didn't calculate them, so one may still be lower."]}, "run_times": {"this_property": ["HSE06 single point (28 atoms, 8 k-points): 16 s on 16 vCPUs (AMD EPYC).", "r²SCAN single point (28 atoms, 8 k-points): 7 s on 4 vCPUs (Intel Xeon 6975P-C).", "The learned potential PET-MAD, relaxations and nudged elastic bands for a vacancy's hops, then single points of the smaller cell in PET-OMat (55 atoms, at least 4 paths, minima and saddles relaxed again with 223 atoms): 6.5 min on 16 vCPUs (AMD EPYC).", "The learned potential PET-MAD, finite-difference Hessian to precondition DFT's steps, 2 runs (55 atoms): 37 to 39 s each on 4 vCPUs (Intel Xeon).", "r²SCAN single point, 7 runs (55 atoms, 1 k-point, charged cell): 16 to 36 s each on 4 vCPUs (Intel Xeon), summing to 2.9 min.", "HSE06 single point, 2 runs (55 atoms, 1 k-point, charged cell): 34 to 44 s each on 16 vCPUs (Intel Xeon).", "Together these used 2.4 vCPU-hours."]}}